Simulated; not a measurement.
{"material": "amorphous Zr₄₇Hf₂₉Y₁₉Ti₅ oxide", "nominal_atomic_percent": {"Hf": 9.98, "O": 65.58, "Ti": 1.72, "Y": 6.54, "Zr": 16.18}, "how_its_cells_were_made": "The learned potential PET-MAD-S 1.6 cooled 6 melts of about 99 atoms (starting temperature 4200 to 4500 K) at 91 to 99 K/ps, with its pressure corrected to DFT's, to 45% of their starting temperature, and then to 300 K in a few ps. VASP, in r²SCAN+rVV10 without spin, then relaxed each glass's atoms and volume at 0 K. Springs kept the hot anions from pairing. So fast a quench leaves more disorder than a real glass has, and the composition may really crystallise or unmix.", "cells": 6, "density": {"method": "The volume that VASP's r²SCAN+rVV10 gave after the learned potential's quench.", "known_error": "It was 4% from the measured density (root mean square) in 45 oxide glasses and dense films.", "g_per_cm3": 6.62}, "thermal_conductivity": {"method": "Calculated by the harmonic theory of Allen and Feldman, in r²SCAN+rVV10 without spin, by our plane-wave PAW DFT code. That relaxed each cell's atoms again at its volume, to 0.003 eV/Å, and found its force constants by perturbation theory, at 500 eV and Γ. They were interpolated to 4×4×4 wavevectors, with the long-ranged forces of the Born charges. A mode's diffusivity sums its couplings to the others by the heat flux, and we gave that sum's delta function a Gaussian's standard deviation of 1.1 to 1.2 meV, which is four spacings of the lower half of the modes. The modes have Bose–Einstein statistics, and the structure is frozen at every temperature. Anharmonicity, the long free paths of sound waves, any electrons' heat and a film's interfaces are left out.", "known_error": "It usually reads low, and it failed its check on films. For about 55 bulk oxide glasses at room temperature, it gave a median 0.8 of the measured value, and 0.65 to 1.1 for eight in ten. About a quarter of those were measured as diffusivities, which we multiplied by our own heat capacities. For 19 oxide and nitride films the median was 0.8 too, but that range was 0.5 to 1.6, and it predicted the changes between one laboratory's films no better than assuming none. In–Zn and In–Ga–Zn oxides read 0.45 to 0.75, and no oxide of Hf or Zr could be checked. Other temperatures are nearly unchecked, and the cold values can be much lower still, as Si₃N₄'s was at 100 K.", "numerical_tests": "In tests on three to fourteen oxide cells each, other k-points, a higher cutoff or HSE06 moved the value at 300 K by under 2%. Twice the atoms moved Al₂O₃'s by 2%, and SiO₂'s by −1 ± 8%. VASP's force constants, with our own sum, agreed within 3% in two cells.", "cautions": ["Some of these results are doubtful; see the notes after them."], "at_300_k_w_per_m_k": 0.947, "its_standard_error_over_the_cells": 0.02, "by_cell_at_300_k_w_per_m_k": {"1": 1.04, "2": 0.987, "3": 0.92, "4": 0.894, "5": 0.927, "6": 0.913}, "thermal_diffusivity_at_300_k_mm2_per_s": 0.373, "by_temperature_w_per_m_k": {"100 K": 0.454, "150 K": 0.643, "200 K": 0.782, "250 K": 0.879, "300 K": 0.947, "400 K": 1.03, "500 K": 1.08, "600 K": 1.1}, "notes_on_the_results": {"cautions": ["In cells 1 and 3, the Bragg reflections are near or over our limit for a glass, so there may be some crystalline order."]}}, "minimum_thermal_conductivity": {"method": "Cahill and Pohl's formula, for comparison, with the speeds of sound from Voigt's averages of VASP's r²SCAN+rVV10 elastic constants. For those a learned potential proposed how the ions follow a strain.", "known_error": "For about 75 oxides and nitrides, the value at 300 K was a median 1.0 times the measured one, and 0.7 to 1.6 for eight in ten. Such cells' Young's moduli average about a fifth under the measured ones, so the speeds are probably a tenth low.", "longitudinal_and_transverse_speeds_km_per_s": [5.59, 2.84], "at_300_k_w_per_m_k": 1.0, "at_high_temperature_w_per_m_k": 1.2}, "thermodynamics": {"method": "Our harmonic sums over the same r²SCAN+rVV10 modes of our DFT code, at constant volume.", "known_error": "They weren't checked against measurements. They leave out anharmonicity, expansion, the glass transition and the configurational entropy.", "heat_capacity_j_per_g_k": {"100 K": 0.152, "150 K": 0.235, "200 K": 0.301, "250 K": 0.349, "300 K": 0.383, "400 K": 0.426, "500 K": 0.45, "600 K": 0.465}, "vibrational_entropy_at_300_k_j_per_k_and_mole_of_atoms": 19.5, "zero_point_energy_mev_per_atom": 67.1}, "vibrations": {"method": "Our sums over the same harmonic r²SCAN+rVV10 modes and Allen–Feldman diffusivities of our DFT code, with the cells pooled. A participation ratio is 1 where all atoms share a mode's energy equally.", "known_error": "They weren't checked against measurements. In four cells of various glasses, VASP's wavenumbers agreed within about 5 cm⁻¹ (root mean square). So small a cell describes the lowest band poorly, and overstates a localised mode's participation ratio.", "columns": ["per cent of the modes", "their mean diffusivity in mm²/s", "per cent of the conductivity at 300 K", "their mean participation ratio at Γ", "per cent of the infrared intensity at Γ, by the Born charges of every cell"], "by_wavenumber_per_cm": {"0 to 50": [1.4, 1.052, 5.0, 0.18, 0.2], "50 to 100": [6.2, 0.561, 12.1, 0.23, 0.9], "100 to 150": [9.2, 0.45, 14.2, 0.27, 1.8], "150 to 200": [9.1, 0.42, 12.7, 0.35, 3.7], "200 to 250": [8.9, 0.368, 10.4, 0.39, 7.4], "250 to 300": [8.4, 0.323, 8.3, 0.42, 11.6], "300 to 350": [8.0, 0.309, 7.1, 0.41, 15.8], "350 to 400": [7.7, 0.322, 6.7, 0.39, 16.7], "400 to 450": [7.8, 0.328, 6.5, 0.37, 13.1], "450 to 500": [7.4, 0.299, 5.1, 0.36, 10.8], "500 to 550": [7.1, 0.285, 4.3, 0.33, 6.7], "550 to 600": [5.6, 0.272, 3.0, 0.3, 4.3], "600 to 650": [3.5, 0.278, 1.7, 0.28, 2.2], "650 to 700": [3.5, 0.28, 1.5, 0.29, 1.8], "700 to 750": [3.3, 0.222, 1.0, 0.21, 1.4], "750 to 800": [2.2, 0.156, 0.4, 0.12, 1.2], "800 to 850": [0.6, 0.08, 0.1, 0.05, 0.4], "850 to 900": [0.1, 0.054, 0.0, 0.02, 0.1]}}, "dielectric_response": {"method": "Perturbation theory in r²SCAN+rVV10 by our DFT code, on a shifted 2×2×2 mesh, with the ions' part from the harmonic modes at Γ. One soft mode can dominate that part in a cell, so these are medians over every cell.", "known_error": "These weren't themselves checked against measurements. In 356 oxide cells both constants were a median 2% above those of a method in VASP, whose static constant erred by about 25% against measured oxides. That one was 1.6 to 1.8 times too high for five of nine films with much La or Zr, and only 0.4 to 0.6 of the four highest measured constants, those of Nb₂O₅, SrTa₂O₆, LaLuO₃ and a bismuth borate.", "electronic_dielectric_constant": 4.51, "static_dielectric_constant": 24.3, "mean_born_charges_e": {"Hf": 4.94, "O": -2.52, "Ti": 4.64, "Y": 3.98, "Zr": 5.07}}, "run_times": ["r²SCAN+rVV10 relaxation, perturbation theory with a field and Allen–Feldman sums in our DFT code, 6 runs (99 to 101 atoms): 604 to 713 s each on 16 vCPUs (AMD EPYC)."]}